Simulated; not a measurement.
{"formula": "TlMnZrF7", "space_group": "Cmcm", "property": "band gap", "method": {"name": "HSE06, without phonons or spin–orbit coupling, but for the values that name the coupling", "program": "dft", "known_error": "In our tests on 44 magnetic insulators of 3d metals, HSE06 missed the measured gap, mostly an edge of absorption, by 0.7 eV on average, and was usually too wide."}, "notes": ["Whether the gap is direct is judged in the zone of the magnetic cell, which is twice as large as the crystal's primitive cell and folds its bands.", "Excitations within a partly filled d shell can absorb light far below this gap.", "That is with the moments along c, and is only an estimate, since a magnet's band edges may be other states in the two methods.", "The remaining notes are on the crystal's structure and ground state.", "A measured crystal that otherwise matches it is reported with a distortion to a lower symmetry, which the calculated one lacks.", "r²SCAN+U can choose the wrong magnetic order, or give one to a crystal that really has none."], "caution": "The crystal's structure or ground state is in some doubt; see the notes after the results.", "values": {"band_gap_eV": 5.73, "gap_type": "indirect, but nearly direct", "least_direct_gap_eV": 5.75, "band_gap_with_spin_orbit_eV": 5.45, "sizes_of_the_largest_moments_within_atomic_spheres_μB": {"Mn": 4.31}}, "structure": {"cell": {"a": 6.679, "b": 10.962, "c": 8.299}, "sites": [["Tl", "4a", 0, 0, 0], ["Mn", "4c", 0, 0.3084, 0.25], ["Zr", "4c", 0, 0.6908, 0.25], ["F", "4c", 0, 0.5046, 0.25], ["F", "8f", 0, 0.2999, 0.506], ["F", "8g", 0.1828, 0.848, 0.25], ["F", "8g", 0.198, 0.1416, 0.25]], "relaxed_in": "r²SCAN+U (U = 1.7 eV on Mn)", "starting_structure": "a measured one from the Crystallography Open Database"}, "ground_state": {"method": "r²SCAN+U", "program": "dft", "energy_above_hull_meV_per_atom": 0, "band_gap_eV": 4.64, "band_gap_with_spin_orbit_eV": 4.36, "magnetic_order": "antiferromagnetic", "kind_of_order_is_decided_in_this_method": false}, "notes_on_the_results": {"notes": ["The gap with spin–orbit coupling is HSE06's, less the 0.28 eV that the coupling takes from the gap in r²SCAN+U on this structure.", "The remaining notes are on the crystal's structure and ground state.", "The crystal's relaxation began in space group P2_1/m with 20 atoms in the primitive cell, and ended within 0.03 Å of the higher symmetry of space group Cmcm.", "The magnetic order is undecided, since the lowest states are too close to rank with confidence.", "The gap depends on the order: in r²SCAN+U and on the same k-points, another state, with a net moment of 5.0 μB per formula unit, has a gap that is 0.20 eV narrower.", "The ground state's band edges weren't searched for again with spin–orbit coupling, so its gap with that may be too wide."]}, "run_times": {"this_property": ["HSE06 single point with band energies (40 atoms, 12 k-points, bands at 5 k-points, spin-polarised): 1.7 min on 32 vCPUs (AMD EPYC)."]}}